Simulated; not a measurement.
{"formula": "NaBi(IO3)4", "space_group": "Cc", "property": "electric field gradients and quadrupole couplings", "method": {"name": "r²SCAN+rVV10", "program": "dft", "known_error": "In our tests on 74 crystals, 83 quadrupole couplings of various elements lay typically 10% from the measured ones, and within 25% four times in five, though small ones can be far off."}, "notes": ["The gradients are for atoms at rest. Vzz is the tensor's principal value of largest size. A coupling is the size of eQVzz/h, for the isotope's tabulated quadrupole moment Q (Stone, IAEA, INDC(NDS)-0833, 2021, and for Bi arXiv:2503.19488). A site's number counts its element's sites in the structure's order. The gradients are calculated with harder PAW data than usual, which can change the gradients at elements other than Bi by about a tenth.", "Spin–orbit coupling is left out, which can move the gradients at and beside Bi and I. In our tests it moved some heavy elements' by next to nothing, and Bi's in Bi₂Se₃ by over half.", "The remaining notes are on the crystal's structure and ground state.", "Without spin–orbit coupling, a wide gap in r²SCAN+rVV10 of an oxide of Bi is typically within about 10% of the measured edge of absorption.", "With spin–orbit coupling a gap in r²SCAN+rVV10 is usually too narrow, so it needn't be nearer the real one than the gap without."], "caution": "Some of these results are doubtful; see the notes after them.", "values": {"sites": {"Na1": {"Vzz_1e21_V_per_m2": 1.14, "asymmetry": 0.95, "isotope": "23Na", "quadrupole_coupling_size_MHz": 2.87, "highest_NQR_line_MHz": 1.63}, "Na2": {"Vzz_1e21_V_per_m2": -1.1, "asymmetry": 0.57, "isotope": "23Na", "quadrupole_coupling_size_MHz": 2.77, "highest_NQR_line_MHz": 1.46}, "Bi1": {"Vzz_1e21_V_per_m2": -11.3, "asymmetry": 0.91, "Vzz_axis": "at 25° to its shortest bond (to O)", "isotope": "209Bi", "quadrupole_coupling_size_MHz": 116, "highest_NQR_line_MHz": 17.9}, "Bi2": {"Vzz_1e21_V_per_m2": -11.7, "asymmetry": 0.61, "Vzz_axis": "towards a neighbouring O", "isotope": "209Bi", "quadrupole_coupling_size_MHz": 119, "highest_NQR_line_MHz": 19.3}, "I1": {"Vzz_1e21_V_per_m2": -55.0, "asymmetry": 0.04, "isotope": "127I", "quadrupole_coupling_size_MHz": 915, "highest_NQR_line_MHz": 274}, "I2": {"Vzz_1e21_V_per_m2": -55.6, "asymmetry": 0.1, "isotope": "127I", "quadrupole_coupling_size_MHz": 925, "highest_NQR_line_MHz": 277}, "I3": {"Vzz_1e21_V_per_m2": -55.9, "asymmetry": 0.12, "isotope": "127I", "quadrupole_coupling_size_MHz": 929, "highest_NQR_line_MHz": 278}, "I4": {"Vzz_1e21_V_per_m2": -58.9, "asymmetry": 0.04, "isotope": "127I", "quadrupole_coupling_size_MHz": 980, "highest_NQR_line_MHz": 294}, "I5": {"Vzz_1e21_V_per_m2": -56.1, "asymmetry": 0.05, "isotope": "127I", "quadrupole_coupling_size_MHz": 933, "highest_NQR_line_MHz": 280}, "I6": {"Vzz_1e21_V_per_m2": -56.2, "asymmetry": 0.06, "isotope": "127I", "quadrupole_coupling_size_MHz": 935, "highest_NQR_line_MHz": 280}, "I7": {"Vzz_1e21_V_per_m2": -59.6, "asymmetry": 0.03, "isotope": "127I", "quadrupole_coupling_size_MHz": 991, "highest_NQR_line_MHz": 297}, "I8": {"Vzz_1e21_V_per_m2": -56.6, "asymmetry": 0.13, "isotope": "127I", "quadrupole_coupling_size_MHz": 942, "highest_NQR_line_MHz": 282}, "O1": {"Vzz_1e21_V_per_m2": 14.7, "asymmetry": 0.12, "isotope": "17O", "quadrupole_coupling_size_MHz": 9.1, "highest_NQR_line_MHz": 2.72}, "O2": {"Vzz_1e21_V_per_m2": 13.9, "asymmetry": 0.16, "isotope": "17O", "quadrupole_coupling_size_MHz": 8.59, "highest_NQR_line_MHz": 2.56}, "O3": {"Vzz_1e21_V_per_m2": 14.0, "asymmetry": 0.11, "isotope": "17O", "quadrupole_coupling_size_MHz": 8.68, "highest_NQR_line_MHz": 2.6}, "O4": {"Vzz_1e21_V_per_m2": 14.1, "asymmetry": 0.38, "isotope": "17O", "quadrupole_coupling_size_MHz": 8.7, "highest_NQR_line_MHz": 2.54}, "O5": {"Vzz_1e21_V_per_m2": 13.4, "asymmetry": 0.18, "isotope": "17O", "quadrupole_coupling_size_MHz": 8.3, "highest_NQR_line_MHz": 2.47}, "O6": {"Vzz_1e21_V_per_m2": 12.5, "asymmetry": 0.05, "isotope": "17O", "quadrupole_coupling_size_MHz": 7.75, "highest_NQR_line_MHz": 2.32}, "O7": {"Vzz_1e21_V_per_m2": 12.4, "asymmetry": 0.21, "isotope": "17O", "quadrupole_coupling_size_MHz": 7.68, "highest_NQR_line_MHz": 2.28}, "O8": {"Vzz_1e21_V_per_m2": 15.3, "asymmetry": 0.06, "isotope": "17O", "quadrupole_coupling_size_MHz": 9.44, "highest_NQR_line_MHz": 2.83}, "O9": {"Vzz_1e21_V_per_m2": 15.3, "asymmetry": 0.16, "isotope": "17O", "quadrupole_coupling_size_MHz": 9.49, "highest_NQR_line_MHz": 2.83}, "O10": {"Vzz_1e21_V_per_m2": 12.6, "asymmetry": 0.29, "isotope": "17O", "quadrupole_coupling_size_MHz": 7.81, "highest_NQR_line_MHz": 2.31}, "O11": {"Vzz_1e21_V_per_m2": 14.6, "asymmetry": 0.21, "isotope": "17O", "quadrupole_coupling_size_MHz": 9.02, "highest_NQR_line_MHz": 2.68}, "O12": {"Vzz_1e21_V_per_m2": 14.0, "asymmetry": 0.07, "isotope": "17O", "quadrupole_coupling_size_MHz": 8.7, "highest_NQR_line_MHz": 2.61}, "O13": {"Vzz_1e21_V_per_m2": 14.9, "asymmetry": 0.28, "isotope": "17O", "quadrupole_coupling_size_MHz": 9.24, "highest_NQR_line_MHz": 2.73}, "O14": {"Vzz_1e21_V_per_m2": 14.8, "asymmetry": 0.1, "isotope": "17O", "quadrupole_coupling_size_MHz": 9.16, "highest_NQR_line_MHz": 2.74}, "O15": {"Vzz_1e21_V_per_m2": 14.5, "asymmetry": 0.16, "isotope": "17O", "quadrupole_coupling_size_MHz": 8.96, "highest_NQR_line_MHz": 2.67}, "O16": {"Vzz_1e21_V_per_m2": 14.3, "asymmetry": 0.17, "isotope": "17O", "quadrupole_coupling_size_MHz": 8.84, "highest_NQR_line_MHz": 2.64}, "O17": {"Vzz_1e21_V_per_m2": 14.7, "asymmetry": 0.11, "isotope": "17O", "quadrupole_coupling_size_MHz": 9.1, "highest_NQR_line_MHz": 2.72}, "O18": {"Vzz_1e21_V_per_m2": 15.1, "asymmetry": 0.2, "isotope": "17O", "quadrupole_coupling_size_MHz": 9.34, "highest_NQR_line_MHz": 2.78}, "O19": {"Vzz_1e21_V_per_m2": 13.7, "asymmetry": 0.12, "isotope": "17O", "quadrupole_coupling_size_MHz": 8.45, "highest_NQR_line_MHz": 2.53}, "O20": {"Vzz_1e21_V_per_m2": 14.2, "asymmetry": 0.26, "isotope": "17O", "quadrupole_coupling_size_MHz": 8.8, "highest_NQR_line_MHz": 2.6}, "O21": {"Vzz_1e21_V_per_m2": 12.8, "asymmetry": 0.2, "isotope": "17O", "quadrupole_coupling_size_MHz": 7.9, "highest_NQR_line_MHz": 2.35}, "O22": {"Vzz_1e21_V_per_m2": 15.6, "asymmetry": 0.18, "isotope": "17O", "quadrupole_coupling_size_MHz": 9.64, "highest_NQR_line_MHz": 2.87}, "O23": {"Vzz_1e21_V_per_m2": 15.1, "asymmetry": 0.19, "isotope": "17O", "quadrupole_coupling_size_MHz": 9.33, "highest_NQR_line_MHz": 2.78}, "O24": {"Vzz_1e21_V_per_m2": 12.2, "asymmetry": 0.13, "isotope": "17O", "quadrupole_coupling_size_MHz": 7.53, "highest_NQR_line_MHz": 2.25}}}, "structure": {"cell": {"a": 31.298, "b": 5.545, "c": 12.696, "beta": 90.46}, "sites": [["Na", "4a", 0.0004, 0.227, -0.0014], ["Na", "4a", 0.0743, 0.2751, 0.4048], ["Bi", "4a", 0.1642, 0.1915, 0.7955], ["Bi", "4a", 0.4594, 0.281, 0.7961], ["I", "4a", 0.0453, 0.2533, 0.7517], ["I", "4a", 0.101, 0.2, 0.09], ["I", "4a", 0.1829, 0.2972, 0.5019], ["I", "4a", 0.2424, 0.2607, 0.1943], ["I", "4a", 0.2822, 0.1816, 0.9261], ["I", "4a", 0.3427, 0.3049, 0.6608], ["I", "4a", 0.3822, 0.2459, 0.3908], ["I", "4a", 0.4397, 0.1976, 0.087], ["O", "4a", 0.0161, 0.5007, 0.8129], ["O", "4a", 0.0236, 0.0216, 0.8394], ["O", "4a", 0.0627, 0.018, 0.5445], ["O", "4a", 0.0636, 0.4491, 0.0921], ["O", "4a", 0.0934, 0.3307, 0.8295], ["O", "4a", 0.103, 0.1089, 0.2292], ["O", "4a", 0.1459, 0.0985, 0.4289], ["O", "4a", 0.1497, 0.3303, 0.6186], ["O", "4a", 0.1629, 0.4226, 0.948], ["O", "4a", 0.1975, 0.0598, 0.1605], ["O", "4a", 0.2142, 0.4517, 0.2877], ["O", "4a", 0.2331, 0.0524, 0.8702], ["O", "4a", 0.2391, 0.4486, 0.0768], ["O", "4a", 0.2844, 0.004, 0.0454], ["O", "4a", 0.3032, 0.4611, 0.7396], ["O", "4a", 0.3189, 0.0119, 0.844], ["O", "4a", 0.3422, 0.4893, 0.5432], ["O", "4a", 0.3847, 0.0387, 0.502], ["O", "4a", 0.3898, 0.44, 0.724], ["O", "4a", 0.4087, 0.0564, 0.2928], ["O", "4a", 0.4292, 0.4282, 0.427], ["O", "4a", 0.4594, 0.0926, 0.6327], ["O", "4a", 0.4729, 0.1681, 0.9709], ["O", "4a", 0.4764, 0.3954, 0.1609]], "relaxed_in": "r²SCAN+rVV10", "starting_structure": "a measured one from the Crystallography Open Database"}, "ground_state": {"method": "r²SCAN+rVV10", "program": "dft", "energy_above_hull_meV_per_atom": 0, "magnetic_order": "none"}, "notes_on_the_results": {"notes": ["By Löwdin's projections, Bi1's p orbital along the axis of Vzz holds 0.49 electrons, and the two across it 0.47 each on average; Bi2's p orbital along the axis of Vzz holds 0.49 electrons, and the two across it 0.48 each on average. These counts move charge from anions to cations, so they compare only between sites with like neighbours, and to about 0.03 electron. In our tests an imbalance of under 0.2 electron followed the gradient poorly.", "Where the asymmetry is near 1, Vzz's sign and axis say little.", "The remaining notes are on the crystal's structure and ground state.", "The ground state's band edges weren't searched for again with spin–orbit coupling, so its gap with that may be too wide."]}, "run_times": {"this_property": ["r²SCAN+rVV10 single point with electric field gradients (72 atoms, 40 k-points, 800 eV cutoff): 8.7 min on 16 vCPUs (Intel Xeon).", "r²SCAN+rVV10 single point (72 atoms, 40 k-points): 3.9 min on 16 vCPUs (Intel Xeon).", "Together these used 3.4 vCPU-hours."]}}